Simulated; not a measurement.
{"formula": "Cs3Nb2S11", "space_group": "P2_1/c", "property": "band gap", "method": {"name": "HSE06, without phonons or spin–orbit coupling, but for the values that name the coupling", "program": "dft", "known_error": "In our tests on 150 semiconductors to which it gave 1 to 4 eV, HSE06 missed the measured gap by 0.3 eV on average, and was up to about 1 eV too narrow in ionic ones."}, "notes": ["HSE06's band edges were sought on its k-mesh, at points where the ground state's bands lie at or near their edges, and where its own levels pointed to a narrower gap. So a place that symmetry doesn't fix is usually taken from those bands, and is only rough.", "Coordinates of k are in the reciprocal axes of the conventional cell."], "structure": {"cell": {"a": 12.045, "b": 8.146, "c": 19.541, "beta": 103.75}, "sites": [["Cs", "4e", 0.0088, 0.1797, 0.3383], ["Cs", "4e", 0.2283, 0.1836, 0.1204], ["Cs", "4e", 0.4587, 0.1507, 0.3563], ["Nb", "4e", 0.1965, 0.7266, 0.9963], ["Nb", "4e", 0.289, 0.6369, 0.3422], ["S", "4e", 0.0018, 0.123, 0.5143], ["S", "4e", 0.0824, 0.5207, 0.4565], ["S", "4e", 0.1082, 0.7262, 0.8432], ["S", "4e", 0.2062, 0.6116, 0.7827], ["S", "4e", 0.2284, 0.0729, 0.7702], ["S", "4e", 0.2549, 0.0518, 0.4719], ["S", "4e", 0.2541, 0.745, 0.6122], ["S", "4e", 0.2535, 0.5027, 0.454], ["S", "4e", 0.3693, 0.634, 0.9624], ["S", "4e", 0.4742, 0.7101, 0.3187], ["S", "4e", 0.4837, 0.5673, 0.4081]], "relaxed_in": "r²SCAN+rVV10", "starting_structure": "a measured one from the Crystallography Open Database"}, "values": {"band_gap_eV": 2.39, "gap_type": "indirect, but nearly direct", "valence_top_at": "Γ", "conduction_bottom_at": "near k = (0.33, 0.12, −0.5)", "least_direct_gap_eV": 2.41, "least_direct_gap_at": "Γ", "band_gap_with_spin_orbit_eV": 2.39}, "ground_state": {"method": "r²SCAN+rVV10", "program": "dft", "energy_above_hull_meV_per_atom": 0, "band_gap_eV": 1.72, "magnetic_order": "none"}, "notes_on_the_results": {"notes": ["At their nearest, the two edges' k-points lie 0.23 Å⁻¹ apart.", "Spin–orbit coupling doesn't change the gap in r²SCAN on this structure, and so is taken not to change HSE06's."]}, "run_times": {"this_property": ["HSE06 single point with band energies (64 atoms, 4 k-points, bands at 8 k-points): 2.3 min on 32 vCPUs (Intel Xeon).", "r²SCAN single point, 2 runs (64 atoms): 16 s (9 k-points) and 27 s (24 k-points) on 16 vCPUs (Intel Xeon).", "r²SCAN single point with band energies, 2 runs (64 atoms, 9 k-points): 45 s (bands at 17 k-points) and 65 s (bands at 33 k-points) on 16 vCPUs (Intel Xeon).", "r²SCAN+SOC single point with band energies (64 atoms, 9 k-points, with a search for the band edges over many further k-points): 4.8 min on 16 vCPUs (Intel Xeon).", "Together these used 3.2 vCPU-hours.", "Of these, the runs added for a study of the band edges with spin–orbit coupling (methods run: r²SCAN, r²SCAN+SOC) used 1.9 vCPU-hours.", "A calculation may also rest on runs that weren't added for it."]}}